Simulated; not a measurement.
{"formula": "SiC", "space_group": "R3m", "property": "point defect", "of": {"defect": "B on C's site", "site": ["C", "3a", 0, 0, 0.05]}, "method": {"name": "r²SCAN supercell at one k-point, searched from several starting structures in PBEsol, corrected for its size, and set against HSE06's band edges", "program": "VASP 6.6.1, with our DFT code for the band edges and the permittivity, and pydefect 0.10.1 for the correction", "known_error": "Twenty-four acceptors' levels were 0.26 eV from measured ones on average, and mostly too deep; formation energies were 0.5 eV off for Schottky and Frenkel pairs, nearly all in halides, and a like calculation of neutral oxygen vacancies was 0.8 eV off."}, "notes": ["The remaining notes are on the crystal's structure and ground state.", "The gap in r²SCAN is typically 20 to 30% too narrow, by our tests."], "caution": "Some of these results are doubtful; see the notes after them.", "structure": {"cell": {"a": 3.078, "c": 37.775}, "sites": [["Si", "3a", 0, 0, 0], ["Si", "3a", 0, 0, 0.1334], ["Si", "3a", 0, 0, 0.2668], ["Si", "3a", 0, 0, 0.5334], ["Si", "3a", 0, 0, 0.7334], ["C", "3a", 0, 0, 0.05], ["C", "3a", 0, 0, 0.1833], ["C", "3a", 0, 0, 0.3167], ["C", "3a", 0, 0, 0.5835], ["C", "3a", 0, 0, 0.7835]], "relaxed_in": "r²SCAN", "starting_structure": "a calculated one from the Materials Project"}, "values": {"host_band_gap_eV": 2.85, "stable_charges": [0, -1], "further_charges_may_be_stable": true, "transition_levels": [{"charges": "0/-1", "above_valence_band_eV": 0.92, "below_conduction_band_eV": 1.93}], "formation_energy_with_fermi_level_at_valence_band_top_eV": {"0": 1.97, "-1": 2.89}, "formation_energy_with_fermi_level_in_mid_gap_eV": 1.47, "growth_for_these_energies": {"favours_the_defect": "most", "chemical_potentials_from_elements_at_0_K_eV": {"B": -0.06, "C": -0.6}, "in_equilibrium_with": ["elemental Si", "solid SiB₃ from the Materials Project"]}, "unpaired_electrons": {"0": 1, "-1": 0}, "capture_of_a_carrier": {"charge_before": 0, "captures": "electron", "zero_phonon_line_eV": 1.93, "relaxation_energy_eV": 0.26, "mean_phonon_energy_meV": 91, "huang_rhys_factor": 2.8, "classical_barrier_to_nonradiative_capture_eV": 2.73, "emission_peak_if_radiative_eV": 1.67, "emission_width_at_300_K_eV": 0.37}}, "measured": ["Measured on SiC (15R, R3m): defect level above the valence band 0.39 eV (for B, acceptor, shallow boron level).", "Measured on SiC (15R, R3m): defect level above the valence band 666 meV (for B, acceptor, hexagonal-like site, photoluminescence).", "Measured on SiC (15R, R3m): defect level above the valence band 666 meV (for B, acceptor, hexagonal site, photoluminescence).", "Measured on SiC (15R, R3m): defect level above the valence band 700 meV (for B, acceptor, cubic-like site, photoluminescence).", "Measured on SiC (15R, R3m): defect level above the valence band 0.39 eV (for B, acceptor, shallow level)."], "ground_state": {"method": "r²SCAN", "program": "our DFT code", "energy_above_hull_meV_per_atom": 0, "magnetic_order": "none"}, "notes_on_the_results": {"notes": ["Charges from +1 to −1 were calculated, in a supercell of 120 atoms whose images lie 10.7 Å apart. There, at one mean-value k-point, away from Γ, VASP relaxed nine defect structures with PBEsol, and then, with r²SCAN, the best at each charge that the defect held. A relaxation stops, often at its first step in the second functional, once it is predicted to gain under 4 meV more in the first or 8 meV in the second, and that gain is counted. One that runs out of steps may have up to 50 meV left. The size correction (after Kumagai and Oba) uses a static permittivity of 9.8 to 10.3 by axis. Of three sites it is on the one that is lowest at a charge of −1, by 0.08 and 0.10 eV in PBEsol. Its other charges were started only there, and on another site its levels may differ. Of the five sites that C has, only three were calculated.", "Aligned by the mean electrostatic potential, HSE06's valence-band top lies 0.49 eV below r²SCAN's, and its conduction-band bottom 0.03 eV above r²SCAN's, whose gap is 2.34 eV with the supercell's settings. Unless it is said below, a deep level stays put while those edges move, so its depth changes by that edge's shift.", "It isn't clear whether one of its orbitals shifts with a band edge from r²SCAN to HSE06, which leaves its donor level (between 2.50 and 2.85 eV below the conduction-band bottom) unsettled.", "At a charge of −1, it has 4 Si at 1.91 Å, where C had 4 Si at 1.89 Å. At a charge of 0, with one unpaired electron, it has 4 Si at 1.92 to 1.96 Å, where C had 4 Si at 1.89 Å.", "At a charge of 0 the defect can capture an electron from the conduction-band bottom, which frees 1.93 eV. The atoms then move, by 0.5 amu^½ Å in mass-weighted distance, and give 0.26 eV to phonons, so the emission peaks at 1.67 eV. Of that relaxation, 0.09 eV is the correction for the cell's size, mostly for the ions' polarisation beyond it. The motion and its forces are only those within the cell. By the forces that set off that motion, the phonons' mean energy is 91 meV, and so the Huang–Rhys factor is 2.8. That makes the band 0.36 eV wide at half its height in the cold, and 0.37 eV at 300 K. The two states' parabolas cross 2.7 eV up, which is the classical barrier to capture without light. Any error in HSE06's gap passes into these energies. Stiff modes rule the phonons' mean energy, so the Huang–Rhys factor is a lower bound. In our tests in GaN, this method's emission peaks were 0.15 to 0.9 eV too low.", "These numbers aren't settled, and are only for information. With the Fermi level at the valence-band top, the formation energy came out at 2.60 eV at a charge of +1.", "Only the nearest neighbours are listed, so longer bonds may be left out. HSE06 often makes so wide a gap too narrow, by a few tenths of an eV or, in the widest, by over 2 eV, so levels may lie further from one edge or both than is given, and one just inside the true gap may be missed. The edges' error also passes into the formation energies of charged states, and of those with a shallow or localised carrier.", "The remaining notes are on the crystal's structure and ground state.", "Another structure of this formula is level with the crystal within the error of its estimate. The estimate rests on a stored DFT result in VASP's r²SCAN, shifted by a fit to the scale of our DFT code's r²SCAN. Only the shift depends on a structure that a learned potential relaxed."]}, "run_times": {"this_property": ["Our DFT code, r²SCAN single point (10 atoms, 121 k-points): 5 s on 4 vCPUs (AMD EPYC).", "Our DFT code, HSE06 single point with band energies (10 atoms, 121 k-points, bands at 2 k-points): 2.6 min on 16 vCPUs (AMD EPYC).", "Our DFT code, r²SCAN single point with band energies (10 atoms, 200 k-points, bands at 4 k-points): 7 s on 4 vCPUs (AMD EPYC).", "Our DFT code, r²SCAN DFPT Γ-point phonons, permittivity and Born charges with their ground state (10 atoms, 121 k-points, 256-point k-mesh for the density and further k-points of its own for the field's response): 18 s on 16 vCPUs (AMD EPYC).", "pydefect, finite-size charge corrections, 16 runs: 2 to 5 s each on 4 vCPUs (Intel Xeon), summing to 39 s.", "Its runs, timed or not, include those on the perfect crystal, and any on an element, but not those behind its hull of competing phases."]}}